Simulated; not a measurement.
{"material": "amorphous Al₅₂La₄₈ oxynitride with 41% N", "family": "amorphous high-κ oxides", "design": {"base": "Al", "second": "La", "second_percent": 48, "third": null, "third_percent": 0, "fourth": null, "fourth_percent": 0, "nitrogen": 41}, "nominal_atomic_percent": {"Al": 23.16, "La": 21.38, "N": 22.74, "O": 32.72}, "method": "The learned potential PET-MAD-S 1.6 cooled 6 melts of about 101 atoms (starting temperature 3300 to 4100 K) at 73 to 90 K/ps, with its pressure corrected to DFT's, to 45% of their starting temperature, and then to 300 K in a few ps. r²SCAN+rVV10 then relaxed each glass's atoms and volume at 0 K. Springs kept the hot anions from pairing. So fast a quench leaves more disorder than a real glass has, and the composition may really crystallise or unmix. VASP then calculated the cells in r²SCAN+rVV10 at one k-point, without spin. A cell counts as relaxed if no force is over 0.15 eV/Å. A learned potential proposes how the ions follow a strain or a field, and directions in which it slides are pinned. That can leave one cell's modulus a fifth too high. The moduli are Voigt's averages, an upper bound. Neighbours are counted within 1.32 times the cation's usual distance to its three nearest anions, and their means are over the cations. The mean bond length averages each kind of bond's median. The formation energy is from the elements' crystals and molecules, whose runs had their own cutoff and k-meshes, with no correction. The electrons' responses are plain r²SCAN's. The spectrum is of independent electrons on a finer mesh, with the empty bands raised by HSE06's shift. Tauc's line is fitted where α is 30,000 to 200,000 per cm, and no gap is given where it ends well below the cells' lowest transitions. The index is at 633 nm, from ε∞ in a finite field, with that spectrum's dispersion.", "check_against_measurements": {"summary": "Against measurements on dense films and bulk glasses of oxides and oxynitrides, this method's mean error, and its root-mean-square error in a change, were: density 1% low and 5% (45 cases); Young's modulus 18% low and 21% (29 cases); index 1% high and 3% (34 cases); dielectric constant κ 3% low and 37% (76 cases); Tauc gap 13% low and 23% (31 cases, and 1 with no value). Over amorphous materials of all sorts, they were 1% high and 2% for 50 bond lengths, and 1% high and 13% for 53 coordination numbers. No formation energy or thermal conductivity was compared.", "properties": {"density": {"bar": "met", "least_change_taken_as_resolved": "12%"}, "Young's modulus": {"bar": "missed, with an error in a change of 21% (23% among films), against a bar of 11% and 64% for predicting no change", "least_change_taken_as_resolved": "26%"}, "refractive index": {"bar": "missed, with an error in a change of 4.1% among films, against a bar of 3.5% and 19% for predicting no change", "least_change_taken_as_resolved": "7%"}, "dielectric constant κ": {"bar": "missed, with an error in a change of 37% (45% among films), against a bar of 15% and 90% for predicting no change", "least_change_taken_as_resolved": "57%"}, "Tauc gap": {"bar": "missed, with an error in a change of 23%, against a bar of 9% and 39% for predicting no change", "least_change_taken_as_resolved": "26%"}, "mean bond length": {"bar": "missed, with an error in a change of 2.7% among films, against a bar of 2% and 22% for predicting no change", "least_change_taken_as_resolved": "4%"}, "mean coordination number": {"bar": "missed, with an error in a change of 13% (15% among films), against a bar of 10% and 69% for predicting no change", "least_change_taken_as_resolved": "17%"}}}, "known_limit": "In the comparison with measurements, five of nine films with much La or Zr had a calculated κ of 1.6 to 1.8 times the measured one, though two of LaLuO₃ had a third too little. So a rise in κ that comes from adding either may not be real.", "density_g_per_cm3": {"mean": 5.047, "standard_error": 0.049, "cells": 6}, "youngs_modulus_gpa": {"mean": 111.439, "standard_error": 6.323, "cells": 6}, "refractive_index": {"mean": 2.147, "standard_error": 0.012, "cells": 4}, "static_dielectric_constant": {"mean": 20.082, "standard_error": 0.196, "cells": 4}, "tauc_gap_ev": {"mean": 3.646, "standard_error": 0.073, "cells": 4}, "mean_coordination": {"mean": 5.204, "standard_error": 0.045, "cells": 6}, "mean_bond_length_angstrom": {"mean": 2.253, "standard_error": 0.006, "cells": 6}, "formation_energy_ev_per_atom": {"mean": -2.602, "standard_error": 0.009, "cells": 6}, "reuss_lower_bound_on_youngs_modulus_gpa": 105.486, "neighbours": {"Al": {"N": {"number": 2.157, "median_distance_angstrom": 1.861}, "O": {"number": 1.857, "median_distance_angstrom": 1.801}}, "La": {"N": {"number": 2.357, "median_distance_angstrom": 2.593}, "O": {"number": 4.14, "median_distance_angstrom": 2.501}}, "N": {"Al": {"number": 2.204, "median_distance_angstrom": 1.861}, "La": {"number": 2.219, "median_distance_angstrom": 2.593}}, "O": {"Al": {"number": 1.313, "median_distance_angstrom": 1.801}, "La": {"number": 2.697, "median_distance_angstrom": 2.501}}}, "spectrum": {"note": "Near and below the gap it includes the defect states that so fast a quench leaves.", "photon_energy_ev": [2.6, 3.1, 3.6, 4.1, 4.6, 5.1, 5.6, 6.1, 6.6], "epsilon_2": [0.0, 0.0, 0.038, 0.299, 0.969, 1.941, 2.98, 3.503, 3.922]}, "notes_on_the_results": {"remarks": ["HSE06's highest filled and lowest empty levels at Γ, which may be a defect's, lie 3.55, 3.37, 3.42, 3.66 eV apart in the cells. It puts the six levels on each side of the gap 0.89 eV further apart, on average, than r²SCAN does.", "Tauc's line is fitted to the cells' mean r²SCAN spectrum of independent electrons, raised by that much, where α is 30,000 to 200,000 cm⁻¹. α first reaches 10,000 cm⁻¹ at 3.90 eV and 100,000 cm⁻¹ at 4.70 eV.", "The cells' own indices are 2.160, 2.113, 2.147, 2.167, and those cells' mean density is 5.051 g/cm³."]}, "run_times": ["melt and quench on the learned potential PET-MAD-S 1.6 (with VASP's single points, to correct its pressure), 6 runs (99 to 101 atoms): 7,029 to 7,885 s each on 4 vCPUs (AMD EPYC).", "r²SCAN+rVV10 relaxation in VASP, 6 runs (99 to 101 atoms): 502 to 3,657 s each on 16 vCPUs (AMD EPYC).", "r²SCAN response to a field in VASP, 4 runs (101 atoms): 2,677 to 4,606 s each on 16 vCPUs (AMD EPYC).", "r²SCAN+rVV10 force constants in VASP, 4 runs (101 atoms): 706 to 1,269 s each on 16 vCPUs (AMD EPYC).", "r²SCAN+rVV10 elastic constants in VASP, 6 runs (99 to 101 atoms): 1,269 to 2,046 s each on 16 vCPUs (AMD EPYC, Intel Xeon).", "HSE06 levels in VASP, 4 runs (101 atoms): 412 to 685 s each on 16 vCPUs (AMD EPYC).", "r²SCAN optical spectrum in VASP, 4 runs (101 atoms): 1,125 to 1,228 s each on 16 vCPUs (AMD EPYC)."]}